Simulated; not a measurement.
{"formula": "Sc6FeSb2", "space_group": "P-62m", "property": "orbital make-up of the electronic states", "method": {"name": "r²SCAN, with Löwdin's projections of the states", "program": "our DFT code", "known_error": "In our tests on 61 crystals, our DFT code and VASP agreed within 0.05 eV on a centre and 1 point on a share nine times in ten, but another choice of orbitals often changes a share by 10 to 60% of itself, and typically moves a centre by 0.1 eV, or by 0.3 for an early metal's d and 0.7 for a metal's p."}, "notes": ["Our DFT code projects the states on free atoms' orbitals, made orthogonal by Löwdin's method, and our own script averages over energy, so counts and shares are approximate.", "A shell's centre is the mean energy of the middle 80% of its filled states, over all its element's atoms, and its marks are the means around their 10% and 90% points. Its count includes its share of the bonds, so a formally empty shell has one too.", "Energies are from the Fermi level, and states are counted down to −12 eV, or −17 for Sc 3d, Sb 5s and Sb 5p. A shell may have gaps between its marks, so its centre is a mean and needn't be a level. Weight in a distant band can pull a mark far out, and the centre too.", "Densities of states are of both spins, and are converged to about 5%, except beside narrow peaks and in dips. Those at the Fermi level are averaged over about 0.1 eV, so beside a steep edge they take in its tail.", "The rest of the states lies in shells that aren't named, such as most elements' outer s, or in no orbital, as between the atoms. Most metals' empty p shells aren't projected on, so their neighbours' counts and shares take in part of that weight.", "The d shell of Sc is wide enough to take in part of the neighbours' states, so its weight in the filled states and at the Fermi level can be too high.", "These states are calculated without spin–orbit coupling, which would split Sb 5p.", "The remaining notes are on the crystal's structure and ground state.", "r²SCAN puts the magnetic metals Cr, Fe and Co too low in energy beside many of their compounds, so one that has been made can seem unstable, most of all where that element is among its competing phases.", "r²SCAN can give a metal moments that are too large, or that the real one lacks, and can choose the wrong order."], "structure": {"cell": {"a": 7.645, "c": 3.948}, "sites": [["Sc", "3f", 0.3917, 0, 0], ["Sc", "3g", 0.7637, 0, 0.5], ["Fe", "1a", 0, 0, 0], ["Sb", "2d", "1/3", "2/3", 0.5]], "relaxed_in": "r²SCAN", "starting_structure": "a measured one from the Crystallography Open Database"}, "values": {"filled_shells": {"Sc 3d": {"electrons_per_atom": 1.9, "centre_eV": -1.49, "lower_mark_eV": -4.0, "upper_mark_eV": -0.2}, "Fe 3d": {"electrons_per_atom": 6.8, "centre_eV": -2.43, "lower_mark_eV": -3.2, "upper_mark_eV": -0.9}, "Sb 5s": {"electrons_per_atom": 1.6, "centre_eV": -9.99, "lower_mark_eV": -10.5, "upper_mark_eV": -7.9}, "Sb 5p": {"electrons_per_atom": 4.1, "centre_eV": -3.24, "lower_mark_eV": -4.6, "upper_mark_eV": -1.4}}, "states_at_the_fermi_level_per_eV_per_atom": 0.65, "mean_states_per_eV_per_atom_in_ranges_from_the_fermi_level": {"−1.5 to 0 eV": 0.9, "−0.3 to 0 eV": 0.7, "0 to 0.3 eV": 0.98, "0 to 1.5 eV": 1.03}, "shares_at_the_fermi_level_percent": {"Sc 3d": 80, "Fe 3d": 4, "Sb 5p": 3, "the rest": 12}, "states_at_the_fermi_level_per_eV_per_atom_of_its_element": {"Sc 3d": 0.78, "Fe 3d": 0.26, "Sb 5s": 0.008, "Sb 5p": 0.084}}, "ground_state": {"method": "r²SCAN", "program": "our DFT code", "energy_above_hull_meV_per_atom": 19, "magnetic_order": "ferromagnetic"}, "notes_on_the_results": {"notes": ["Within 1.5 eV of the Fermi level the density of states, per eV and atom and averaged over about 0.1 eV, is highest (1.37) at +0.40 eV. It stays above half of that from +0.03 to +1.13 eV. Within 1.5 eV of the Fermi level it is lowest (0.61) at −0.40 eV."]}, "run_times": {"this_property": ["Our DFT code, r²SCAN single point with density of states (9 atoms, 324 k-points, 1,700-point k-mesh for the density of states, spin-polarised): 46 s on 16 vCPUs (AMD EPYC)."]}}